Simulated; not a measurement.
{"material": "amorphous Hf₇₃Ti₂₇ oxide", "nominal_atomic_percent": {"Hf": 24.33, "O": 66.67, "Ti": 9.0}, "how_its_cells_were_made": "The learned potential PET-MAD-S 1.6 cooled 6 melts of about 100 atoms (starting temperature 4300 to 4500 K) at 94 to 99 K/ps, with its pressure corrected to DFT's, to 45% of their starting temperature, and then to 300 K in a few ps. VASP, in r²SCAN+rVV10 without spin, then relaxed each glass's atoms and volume at 0 K. Springs kept the hot anions from pairing. So fast a quench leaves more disorder than a real glass has, and the composition may really crystallise or unmix.", "cell": "Number 1 of 6. One cell's values scatter about the glass's.", "atoms_in_the_cell": {"Hf": 24, "O": 66, "Ti": 9}, "structure": {"method": "A learned potential's quench, last relaxed in r²SCAN+rVV10 by our DFT code.", "cubic_cell_side_angstrom": 10.514, "positions_angstrom": {"Hf": [[9.14, 4.77, 0.6], [6.91, 5.85, 8.05], [0.8, 2.35, 10.25], [9.63, 3.86, 7.35], [6.53, 0.57, 2.82], [6.19, 2.18, 7.75], [7.41, 9.17, 5.29], [1.7, 8.47, 8.01], [8.39, 1.48, 10.35], [1.22, 7.91, 1.14], [0.74, 0.52, 2.48], [4.37, 1.46, 5.14], [6.8, 3.73, 2.7], [8.69, 5.64, 4.37], [5.46, 3.79, 0.03], [4.76, 7.92, 6.56], [2.1, 6.53, 4.75], [8.65, 1.67, 5.19], [3.99, 0.35, 9.18], [5.74, 6.89, 2.84], [4.05, 9.47, 1.69], [4.72, 4.72, 5.16], [8.31, 8.77, 1.78], [1.06, 2.86, 4.88]], "O": [[5.24, 1.97, 9.57], [7.72, 2.13, 3.44], [2.89, 8.88, 10.46], [2.16, 9.4, 2.4], [8.0, 2.56, 6.94], [2.96, 5.17, 5.83], [8.83, 10.39, 6.18], [2.32, 1.56, 9.03], [1.01, 3.95, 6.71], [3.71, 9.11, 8.04], [6.5, 3.97, 8.71], [2.67, 2.21, 6.0], [10.37, 1.86, 6.65], [5.96, 5.17, 1.58], [8.35, 5.35, 6.59], [5.42, 3.01, 6.08], [9.49, 3.63, 5.06], [10.15, 5.97, 8.21], [9.48, 3.32, 9.46], [3.96, 0.68, 0.78], [2.4, 1.55, 3.63], [4.51, 0.41, 3.24], [5.39, 9.42, 9.99], [1.48, 3.96, 9.15], [10.06, 8.68, 7.73], [10.1, 0.83, 9.25], [4.61, 0.94, 7.27], [6.39, 0.62, 5.0], [5.73, 7.45, 8.67], [6.29, 9.26, 7.01], [9.94, 1.52, 1.15], [3.01, 6.83, 8.41], [5.85, 7.99, 4.75], [1.87, 1.67, 1.28], [3.24, 8.08, 5.37], [2.19, 6.12, 0.32], [1.72, 4.22, 3.56], [1.43, 10.3, 7.25], [3.79, 3.89, 8.21], [7.35, 0.51, 8.77], [3.46, 3.74, 1.16], [8.68, 4.63, 2.57], [6.05, 9.03, 2.3], [0.54, 4.11, 1.04], [6.61, 5.13, 4.2], [5.61, 2.31, 1.74], [8.17, 8.65, 10.21], [1.16, 7.39, 6.45], [0.63, 8.16, 9.73], [0.02, 6.08, 4.92], [4.61, 5.58, 9.91], [10.26, 9.28, 1.82], [10.4, 1.32, 4.09], [7.6, 0.22, 1.13], [7.83, 7.11, 2.81], [8.59, 7.57, 5.31], [4.52, 7.47, 1.22], [9.86, 6.77, 0.78], [4.56, 3.05, 3.8], [1.58, 6.62, 2.67], [7.55, 3.29, 0.62], [5.47, 5.99, 6.6], [8.16, 9.92, 3.52], [4.1, 6.03, 3.67], [8.05, 7.58, 7.95], [8.05, 5.85, 9.81]], "Ti": [[4.29, 7.62, 9.87], [1.99, 4.89, 1.87], [2.88, 5.25, 9.29], [6.9, 9.13, 8.83], [2.38, 2.96, 7.69], [3.6, 2.05, 2.17], [9.84, 7.06, 6.66], [9.4, 7.36, 9.41], [10.23, 0.18, 7.5]]}}, "density": {"method": "The volume that VASP's r²SCAN+rVV10 gave after the learned potential's quench.", "known_error": "It was 4% from the measured density (root mean square) in 45 oxide glasses and dense films.", "g_per_cm3": 8.24}, "thermal_conductivity": {"method": "Calculated by the harmonic theory of Allen and Feldman, in r²SCAN+rVV10 without spin, by our plane-wave PAW DFT code. That relaxed the cell's atoms again at its volume, to 0.003 eV/Å, and found its force constants by perturbation theory, at 500 eV and Γ. They were interpolated to 4×4×4 wavevectors, with the long-ranged forces of the Born charges. A mode's diffusivity sums its couplings to the others by the heat flux, and we gave that sum's delta function a Gaussian's standard deviation of 1.2 meV, which is four spacings of the lower half of the modes. The modes have Bose–Einstein statistics, and the structure is frozen at every temperature. Anharmonicity, the long free paths of sound waves, any electrons' heat and a film's interfaces are left out.", "known_error": "It usually reads low, and it failed its check on films. For about 55 bulk oxide glasses at room temperature, it gave a median 0.8 of the measured value, and 0.65 to 1.1 for eight in ten. About a quarter of those were measured as diffusivities, which we multiplied by our own heat capacities. For 19 oxide and nitride films the median was 0.8 too, but that range was 0.5 to 1.6, and it predicted the changes between one laboratory's films no better than assuming none. In–Zn and In–Ga–Zn oxides read 0.45 to 0.75, and no oxide of Hf or Zr could be checked. Other temperatures are nearly unchecked, and the cold values can be much lower still, as Si₃N₄'s was at 100 K.", "at_300_k_w_per_m_k": 0.918, "along_x_y_and_z_at_300_k_w_per_m_k": [0.904, 0.876, 0.973], "by_temperature_w_per_m_k": {"100 K": 0.422, "150 K": 0.599, "200 K": 0.739, "250 K": 0.843, "300 K": 0.918, "400 K": 1.01, "500 K": 1.07, "600 K": 1.1}}, "dielectric_response": {"method": "Perturbation theory in r²SCAN+rVV10 by our DFT code, on a shifted 2×2×2 mesh, with the ions' part from the harmonic modes at Γ. One soft mode can dominate that part in a cell.", "known_error": "These weren't themselves checked against measurements. In 356 oxide cells both constants were a median 2% above those of a method in VASP, whose static constant erred by about 25% against measured oxides. That one was 1.6 to 1.8 times too high for five of nine films with much La or Zr, and only 0.4 to 0.6 of the four highest measured constants, those of Nb₂O₅, SrTa₂O₆, LaLuO₃ and a bismuth borate.", "electronic_dielectric_constant": 4.82, "static_dielectric_constant": 22.1, "mean_born_charges_e": {"Hf": 5.16, "O": -2.52, "Ti": 4.71}}, "run_times": ["r²SCAN+rVV10 relaxation, perturbation theory with a field and Allen–Feldman sums in our DFT code (99 atoms): 805 s on 16 vCPUs (AMD EPYC)."]}